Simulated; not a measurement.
{"formula": "Hf2Co3Ni4", "space_group": "Fmmm", "property": "altermagnetism and spin splitting", "method": {"name": "r²SCAN", "program": "dft", "known_error": "Its classing of a given order agreed with a second analysis for all 137 antiferromagnets in our tests, so it is as sure as the calculated order and structure."}, "notes": ["The values leave out spin–orbit coupling.", "The remaining notes are on the crystal's structure and ground state.", "r²SCAN puts the magnetic metals Cr, Fe and Co too low in energy beside many of their compounds, so one that has been made can seem unstable, most of all where that element is among its competing phases.", "r²SCAN can give a metal moments that are too large, or that the real one lacks, and can choose the wrong order."], "caution": "The crystal's structure or ground state is in some doubt; see the notes after the results.", "structure": {"cell": {"a": 4.565, "b": 8.2, "c": 12.111}, "sites": [["Hf", "8i", 0, 0, 0.3642], ["Co", "4a", 0, 0, 0], ["Co", "8e", 0.25, 0.25, 0], ["Ni", "16m", 0, 0.1638, 0.1731]], "relaxed_in": "r²SCAN", "starting_structure": "a calculated one from the Alexandria database"}, "values": {"is_altermagnet": false, "largest_spin_moment_within_a_sphere_μB": 1.66}, "ground_state": {"method": "r²SCAN", "program": "dft", "energy_above_hull_meV_per_atom": 27, "magnetic_order": "antiferromagnetic", "kind_of_order_is_decided_in_this_method": false}, "notes_on_the_results": {"notes": ["In the calculated order, spins are parallel out to 4.69 Å, and opposed in all of the Co2–Co2 pairs at 6.06 Å and in none of the Co1–Co2 pairs at 6.06 Å. An element's sites are numbered as they come in the structure. The real crystal's pattern can be another.", "It isn't an altermagnet, since a translation takes one spin's atoms to the other's, which makes the two spins' bands the same at every k-point. None of the orders that were searched is one.", "The remaining notes are on the crystal's structure and ground state.", "The magnetic order is undecided, since the lowest states are too close to rank with confidence."]}}